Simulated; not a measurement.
{"formula": "Ba4Ga2O7", "space_group": "P2_1/c", "property": "point defect", "of": {"defect": "Cl on O's site", "site": ["O", "4e", 0.0064, 0.6559, 0.1816]}, "method": {"name": "HSE06 supercell at one k-point, with the atoms held where r²SCAN left them after a search in PBEsol, and corrected for its size", "program": "VASP 6.6.1, with our DFT code for the band gap and the permittivities, and pydefect 0.10.1 for the correction", "known_error": "Twenty donors' levels were 0.13 eV from measured ones on average, but the eight deeper than 0.1 eV were 0.3 off and the worst 1.2."}, "notes": ["Only the nearest neighbours are listed, so longer bonds may be left out.", "The remaining notes are on the crystal's structure and ground state.", "The gap in r²SCAN is typically 20 to 30% too narrow, by our tests."], "caution": "Some of these results are doubtful; see the notes after them.", "values": {"host_band_gap_eV": 5.04, "stable_charges": [1, -1], "transition_levels": [{"charges": "+1/-1", "above_valence_band_eV": 4.19, "below_conduction_band_eV": 0.86}]}, "structure": {"cell": {"a": 17.72, "b": 10.683, "c": 7.293, "beta": 98.77}, "sites": [["Ba", "4e", 0.0773, 0.0841, 0.6754], ["Ba", "4e", 0.0964, 0.7144, 0.5066], ["Ba", "4e", 0.2452, 0.2142, 0.9566], ["Ba", "4e", 0.2503, 0.5452, 0.7945], ["Ba", "4e", 0.4043, 0.7365, 0.5486], ["Ba", "4e", 0.4194, 0.1044, 0.6696], ["Ga", "4e", 0.0661, 0.0737, 0.2036], ["Ga", "4e", 0.2652, 0.5599, 0.299], ["Ga", "4e", 0.4106, 0.071, 0.187], ["O", "2a", 0, 0, 0], ["O", "4e", 0.0064, 0.6559, 0.1816], ["O", "4e", 0.1001, 0.5682, 0.8381], ["O", "4e", 0.1418, 0.1848, 0.1793], ["O", "4e", 0.1827, 0.5344, 0.4186], ["O", "4e", 0.2609, 0.0613, 0.6176], ["O", "4e", 0.2842, 0.7196, 0.2319], ["O", "4e", 0.3445, 0.1773, 0.2837], ["O", "4e", 0.3524, 0.0023, 0.9682], ["O", "4e", 0.4254, 0.5638, 0.8481], ["O", "4e", 0.4946, 0.1603, 0.1497]], "relaxed_in": "r²SCAN", "starting_structure": "a measured one from the Crystallography Open Database"}, "ground_state": {"method": "r²SCAN", "program": "our DFT code", "energy_above_hull_meV_per_atom": 0, "magnetic_order": "none"}, "notes_on_the_results": {"notes": ["Charges from +1 to −1 were calculated, in a supercell of 156 atoms whose images lie 12.9 Å apart. There, at one mean-value k-point, away from Γ, VASP relaxed twelve defect structures with PBEsol, and then, with r²SCAN, the best at each charge that the defect held. A relaxation stops, often at its first step in the second functional, once it is predicted to gain under 4 meV more in the first or 8 meV in the second, and that gain is counted. One that runs out of steps may have up to 50 meV left. The size correction (after Kumagai and Oba) uses a static permittivity taken as 22 to 23 by axis. In our DFT code's perturbation theory with r²SCAN a polar vibration is too near zero in frequency to fix the permittivity, and that vibration is taken as real and very soft. Of three sites it is on the one that is lowest at a charge of +1, by 0.19 and 0.76 eV in PBEsol. Its other charges were started only there, and on another site its levels may differ. Of the eleven sites that O has, only three were calculated.", "VASP then ran HSE06 on three of the defect's structures and on the perfect cell, with the atoms held. Those are the states that were stable in r²SCAN or might become so, and the hybrid hasn't tested any other charge. The valence-band top is the perfect cell's highest level, moved by r²SCAN's step from its k-point to the true top, and the gap of 5.0 eV is HSE06's by our DFT code.", "As the Fermi level rises through the gap, the defect's charge goes from +1 to −1. (+1/−1) lies 4.19 eV above the valence-band top and 0.86 eV below the conduction-band bottom. It takes more than one electron at once (negative U), and there the charge 0 lies 0.56 eV higher.", "Counting from the valence-band top, the study from r²SCAN's energies, in the same gap, has (+1/0) at 4.25 eV; (0/−1) at 4.39 eV. That study's energy at a charge of 0 isn't plain r²SCAN's, whose self-interaction tends to spread a carrier. The trapped electron's energy is taken from its orbital, as calculated in the same structure without that carrier. Not all of that study's levels are settled.", "At a charge of +1, it has 1 Ga at 2.76 Å, 3 O at 2.91 to 3.34 Å and 5 Ba at 2.95 to 3.21 Å, where O had 1 Ga at 1.86 Å, 5 Ba at 2.59 to 3.39 Å and 3 O at 2.87 to 3.04 Å, and lies 0.3 Å off the site, and one Ga atom has moved 0.9 Å away from the defect's site. At a charge of −1, it has 2 Ga at 2.68 to 3.41 Å, 5 Ba at 2.86 to 3.56 Å and 2 O at 3.10 to 3.26 Å, where O had 1 Ga at 1.86 Å, 4 Ba at 2.59 to 2.90 Å and 1 O at 2.97 Å, and lies 0.6 Å off the site, and one O atom has moved 1.0 Å off its site.", "With self-interaction taken out, the study in r²SCAN traps an electron 0.80 eV from the conduction-band bottom, at a charge of 0. Methods can differ by half an eV or more on such a carrier, even on one structure.", "HSE06 often makes so wide a gap too narrow, by a few tenths of an eV or, in the widest, by over 2 eV, so levels may lie further from one edge or both than is given, and one just inside the true gap may be missed."]}, "run_times": {"this_property": ["Our DFT code, r²SCAN single point (78 atoms, 12 k-points): 63 s on 4 vCPUs (Intel Xeon 6975P-C).", "Our DFT code, HSE06 single point with band energies (78 atoms, 4 k-points, bands at 1 k-point): 11 min on 32 vCPUs (AMD EPYC).", "Our DFT code, r²SCAN single point with band energies (78 atoms, 16 k-points, bands at 4 k-points): 1.9 min on 16 vCPUs (Intel Xeon).", "Our DFT code, r²SCAN DFPT Γ-point phonons, permittivity and Born charges with their ground state (78 atoms, 12 k-points, further k-points of its own for the field's response): 18 min on 16 vCPUs (AMD EPYC).", "pydefect, finite-size charge corrections, 21 runs: 2 to 10 s each on 4 vCPUs, summing to 71 s.", "Its runs, timed or not, include those on the perfect crystal, and the semilocal search for the defect's structures."]}}